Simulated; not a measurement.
{"formula": "TlCa2MnCl8", "space_group": "P2/m", "property": "band gap", "method": {"name": "HSE06, without phonons or spin–orbit coupling, but for the values that name the coupling", "program": "dft", "known_error": "In our tests on 44 magnetic insulators of 3d metals, HSE06 missed the measured gap, mostly an edge of absorption, by 0.7 eV on average, and was usually too wide."}, "notes": ["Whether the gap is direct is judged in the zone of the magnetic cell, which is twice as large as the crystal's primitive cell and folds its bands.", "HSE06 can hold up moments and open a false gap in a compound that is really a metal, as many with one d electron or a mixed valence are.", "That is with the moments along c, and is only an estimate, since a magnet's band edges may be other states in the two methods.", "The remaining notes are on the crystal's structure and ground state.", "r²SCAN+U+rVV10 can choose the wrong magnetic order, or give one to a crystal that really has none."], "structure": {"cell": {"a": 6.079, "b": 8.166, "c": 6.397, "beta": 90.1}, "sites": [["Tl", "1a", 0, 0, 0], ["Ca", "2l", 0.5, 0.2588, 0.5], ["Mn", "1b", 0, 0.5, 0], ["Cl", "2m", 0.2632, 0, 0.6429], ["Cl", "2n", 0.2492, 0.5, 0.6714], ["Cl", "4o", 0.2358, 0.2744, 0.1531]], "relaxed_in": "r²SCAN+U+rVV10 (U = 1.7 eV on Mn)", "starting_structure": "a calculated one from the Alexandria database"}, "values": {"band_gap_eV": 0.72, "gap_type": "indirect", "least_direct_gap_eV": 1.0, "band_gap_with_spin_orbit_eV": 0.72, "sizes_of_the_largest_moments_within_atomic_spheres_μB": {"Mn": 4.5, "Tl": 0.3}}, "ground_state": {"method": "r²SCAN+U+rVV10", "program": "dft", "energy_above_hull_meV_per_atom": 70, "band_gap_eV": 0.18, "band_gap_with_spin_orbit_eV": 0.18, "magnetic_order": "antiferromagnetic"}, "notes_on_the_results": {"notes": ["Spin–orbit coupling doesn't change the gap in r²SCAN+U+rVV10 on this structure, and so is taken not to change HSE06's.", "The coupling changes the ground state's gap by at most a third, and on average narrows its direct gaps by under a third of the least one, so the bands are taken not to be inverted by it."]}, "run_times": {"this_property": ["HSE06 single point with band energies, 3 runs (24 atoms, 18 k-points, spin-polarised): from 63 s (bands at 9 k-points) to 85 s (bands at 7 k-points) on 32 vCPUs (Intel Xeon), summing to 3.6 min.", "PBEsol+U single point, 2 runs (24 atoms, 4 k-points, spin-polarised): 11 to 14 s each on 4 vCPUs (Intel Xeon).", "PBEsol+U search for the lowest filling of the orbitals (24 atoms, 4 k-points, spin-polarised, light settings): 27 s on 4 vCPUs (Intel Xeon).", "Together these used 2.0 vCPU-hours."]}}